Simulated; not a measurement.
{"material": "amorphous SiO₂/largely crystalline HfO₂ with an oxide layer of 75% Be and 25% In", "family": "dipole layers between amorphous silica and largely crystalline hafnia", "design": {"dopant": "In", "codopant": "Be", "share": 75}, "added_cations_1e14_per_cm2": {"Be": 5.44, "In": 1.81}, "method": "Learned potentials made this structure. NEP89 quenched the two films, and PET-MAD relaxed them, and then, with every mass set to 25 u, melted the middle of the stack at 5000 K, held it at 3200 K for 4.5 ps, cooled it to 1400 K in 9 ps and then to 100 K, and relaxed it. r²SCAN at 500 eV (PAW, Γ point, dipole correction) then relaxed it for up to 12 steps, towards 0.12 eV/Å. Atoms tagged 0 stayed where the potentials put them, and those tagged 2 moved as one body. The undoped stacks' and crystalline oxides' values were calculated beforehand in the DFT code, with the same PAW files. A threshold shift is the vacuum step of a blank, which is the same stack with a layer of HfO₂, less this stack's.", "check_against_measurements": "This method missed its check: for six elements, differences between mean shifts were 0.32 V off, where 0.25 was allowed and predicting no change gives 0.44. That supports a large change's direction, and not its size. The other quantities are unchecked. No measured shift was compared for Be. No measured shift was compared for In.", "limits": "There is no silicon channel, gate metal or fixed charge, and the layer was put at the interface by hand. The potentials have no explicit long-range electrostatics. PET-MAD's energies favour large dipoles more than r²SCAN's do, so it probably exaggerates differences between layers. The slab's free faces can set its gap. The melt's height is fixed by an assumed volume for each oxide, which the added thickness mostly repeats.", "note": "This is one small glass. Its step scatters from glass to glass by 0.6 to 1.2 V, depending on the layer, so only the mean of many is a prediction. A state's shares are as the DFT code divides it among the atoms, and another division would give other shares.", "zero_of_the_shifts": "The blank only adds HfO₂ to HfO₂, which should shift nothing, yet its vacuum step lies 0.26 ± 0.05 V from that of the stack with no layer, for an unknown cause. So the zero of these shifts is unsure by about that much, and those from the blank were mostly more negative than the measured ones.", "threshold_shift_of_all_cells_V": {"mean": 0.143, "standard_error": 0.076, "cells": 128, "mean_from_the_stack_with_no_layer": 0.407}, "r2SCAN": {"vacuum_step_hafnia_less_silica_eV": -1.176, "slab_gap_eV": 3.254, "highest_filled_state_shares": {"Si": 0.0, "O": 0.94, "Hf": 0.04, "Be": 0.01, "In": 0.01}, "lowest_empty_state_shares": {"Si": 0.03, "O": 0.5, "Hf": 0.02, "Be": 0.02, "In": 0.44}, "threshold_shift_V": -0.197, "largest_force_left_eV_per_angstrom": 0.066, "dopants": {"Be": {"effective_coordination_number": 3.37, "oxygen_bond_angstrom": 1.589, "share_of_its_oxygens_on_Si": 0.33, "share_of_its_oxygens_on_Hf": 0.61}, "In": {"effective_coordination_number": 4.47, "oxygen_bond_angstrom": 2.132, "share_of_its_oxygens_on_Si": 0.3, "share_of_its_oxygens_on_Hf": 0.6}}, "Si_O_Si_bridges": 43, "oxygens_on_one_Si": 10, "O_O_bonds": 0}, "structure_from_the_learned_potentials": {"cell_angstrom": [10.5, 10.5, 28.0], "elements": "Si Si Si O Si O Si O O O O Si Si Si Si O O Si O Si Si O O Si O Si O O Si O O Si O Si O Si Si O Si Si Si O O O O O O O O Si O O O O Si O O O O O O O O O O O O O O O O O O Hf Hf O O O O O O O O O Hf O O O O O O O O Hf O O O Hf O Hf O O Hf O Hf Hf Hf O O O Hf O O Hf Hf O O Hf O O Hf Hf O O O Hf Hf O O Hf Hf O Hf O O O O Hf Hf O O Hf O O O O O Be O In In Be O Be Be Be O O O O Be", "tags": "10111100011101110101110110100110100001000111000001010100100100000101011121111211211122212221211122121122112222222211222211212111121121211212122111111111111111111", "positions_angstrom": [[3.027, 7.046, 11.267], [4.583, 10.281, 6.244], [5.771, 5.938, 11.105], [0.948, 0.388, 11.297], [8.477, 8.685, 11.981], [8.459, 3.916, 10.209], [7.96, 3.932, 8.629], [3.571, 0.845, 5.486], [2.392, 4.998, 7.748], [2.068, 3.954, 13.435], [6.004, 6.857, 9.811], [7.397, 6.603, 13.538], [2.43, 1.911, 6.003], [1.897, 9.88, 10.44], [4.63, 3.08, 10.606], [2.978, 0.439, 9.843], [4.439, 0.126, 7.846], [1.941, 4.344, 11.876], [9.932, 1.533, 7.502], [9.452, 3.667, 11.501], [9.859, 0.678, 11.269], [0.82, 9.142, 9.452], [4.771, 2.489, 9.024], [2.752, 6.957, 15.461], [5.502, 4.431, 10.669], [3.667, 1.329, 8.648], [3.244, 6.538, 9.738], [2.744, 3.464, 5.574], [8.448, 7.494, 6.8], [7.007, 5.931, 12.113], [3.376, 7.249, 14.041], [3.612, 7.319, 6.531], [4.52, 6.642, 11.934], [7.721, 10.218, 6.062], [0.664, 5.128, 5.882], [2.115, 6.365, 8.579], [6.062, 6.389, 8.269], [9.442, 2.082, 11.889], [2.249, 4.91, 6.123], [8.604, 1.15, 8.356], [9.87, 1.815, 5.898], [3.108, 3.566, 11.01], [9.193, 8.018, 10.662], [8.978, 4.315, 12.88], [9.361, 3.34, 5.561], [0.924, 1.578, 5.433], [7.606, 2.42, 8.171], [9.434, 7.773, 8.078], [8.337, 8.736, 5.76], [10.267, 7.886, 9.425], [4.711, 6.505, 7.409], [5.205, 1.954, 11.579], [7.852, 10.403, 7.675], [9.247, 10.071, 12.275], [9.651, 4.77, 6.304], [9.295, 4.494, 7.877], [0.696, 6.541, 9.36], [6.132, 10.405, 5.717], [3.072, 6.178, 5.474], [7.582, 5.602, 14.792], [4.128, 8.732, 5.944], [7.008, 7.414, 7.494], [8.808, 6.131, 5.97], [6.715, 4.896, 8.259], [2.352, 7.602, 7.54], [8.616, 7.623, 13.218], [8.712, 0.802, 5.319], [5.46, 10.087, 13.996], [2.51, 1.845, 7.63], [9.095, 0.671, 9.823], [2.636, 8.639, 11.263], [0.512, 4.0, 11.174], [8.617, 1.787, 22.608], [3.264, 7.175, 18.564], [8.528, 0.086, 18.373], [4.882, 5.122, 14.536], [10.273, 5.04, 15.137], [8.586, 3.537, 20.653], [6.989, 3.56, 16.138], [7.282, 1.658, 18.527], [0.932, 8.773, 22.681], [2.099, 9.116, 18.457], [6.67, 7.071, 16.944], [9.629, 5.231, 18.933], [4.741, 5.275, 21.138], [8.62, 8.779, 22.617], [8.584, 0.026, 20.661], [1.478, 3.812, 18.102], [5.861, 3.528, 20.841], [3.371, 1.779, 22.62], [8.589, 7.037, 20.652], [9.788, 1.819, 18.969], [0.616, 7.031, 20.852], [0.325, 5.23, 17.147], [2.909, 1.816, 16.991], [4.411, 4.026, 16.878], [3.372, 8.77, 22.608], [7.33, 7.028, 22.234], [7.438, 10.171, 16.715], [9.997, 5.283, 21.139], [9.51, 3.365, 16.872], [9.541, 7.087, 17.105], [7.325, 3.532, 22.234], [3.337, 7.008, 20.66], [6.078, 8.921, 17.295], [3.488, 0.263, 18.272], [9.997, 8.778, 21.151], [3.331, 0.032, 20.663], [3.332, 3.519, 20.654], [3.37, 5.266, 22.614], [9.997, 1.78, 21.146], [0.93, 1.781, 22.676], [0.927, 5.281, 22.672], [7.328, 0.03, 22.242], [5.863, 5.28, 16.285], [10.314, 0.05, 16.936], [0.609, 3.53, 20.855], [2.081, 0.026, 22.251], [6.181, 8.776, 22.665], [0.61, 0.028, 20.868], [8.234, 3.337, 18.516], [3.422, 3.467, 18.495], [6.176, 5.279, 22.663], [6.907, 9.196, 12.048], [8.617, 5.287, 22.605], [8.667, 3.883, 14.821], [0.456, 8.561, 17.203], [4.64, 8.815, 18.897], [7.07, 5.031, 18.329], [2.08, 7.022, 22.245], [8.124, 6.752, 18.518], [10.159, 9.182, 19.083], [4.74, 1.78, 21.144], [7.473, 8.733, 18.799], [6.178, 1.785, 22.667], [4.494, 1.811, 19.07], [7.548, 2.143, 14.201], [4.748, 8.774, 21.141], [0.752, 1.961, 17.255], [5.856, 0.029, 20.857], [1.428, 6.705, 18.036], [2.081, 3.526, 22.242], [5.862, 7.025, 20.843], [1.639, 8.114, 15.726], [1.658, 0.994, 18.834], [4.563, 10.173, 16.578], [2.091, 5.448, 15.69], [4.89, 0.344, 15.224], [6.046, 7.455, 13.936], [6.404, 1.057, 12.883], [3.39, 3.267, 15.171], [6.428, 2.427, 15.255], [1.254, 2.946, 15.492], [1.032, 10.143, 19.29], [4.648, 6.491, 13.742], [6.01, 8.867, 13.31], [1.992, 5.988, 11.884], [3.963, 7.041, 16.645], [5.007, 1.894, 14.92], [4.14, 5.366, 19.03], [1.161, 4.384, 14.725]]}, "structure_after_r2SCAN": {"cell_angstrom": [10.5, 10.5, 28.0], "elements": "Si Si Si O Si O Si O O O O Si Si Si Si O O Si O Si Si O O Si O Si O O Si O O Si O Si O Si Si O Si Si Si O O O O O O O O Si O O O O Si O O O O O O O O O O O O O O O O O O Hf Hf O O O O O O O O O Hf O O O O O O O O Hf O O O Hf O Hf O O Hf O Hf Hf Hf O O O Hf O O Hf Hf O O Hf O O Hf Hf O O O Hf Hf O O Hf Hf O Hf O O O O Hf Hf O O Hf O O O O O Be O In In Be O Be Be Be O O O O Be", "tags": "10111100011101110101110110100110100001000111000001010100100100000101011121111211211122212221211122121122112222222211222211212111121121211212122111111111111111111", "positions_angstrom": [[2.974, 7.098, 11.255], [4.583, 10.281, 6.244], [5.718, 5.978, 11.092], [0.944, 0.468, 11.264], [8.456, 8.754, 11.962], [8.407, 3.927, 10.206], [7.96, 3.932, 8.629], [3.571, 0.845, 5.486], [2.392, 4.998, 7.748], [1.979, 4.062, 13.368], [5.983, 6.884, 9.797], [7.292, 6.729, 13.511], [2.43, 1.911, 6.003], [1.869, 9.923, 10.429], [4.565, 3.132, 10.578], [2.972, 0.452, 9.832], [4.439, 0.126, 7.846], [1.87, 4.408, 11.801], [9.932, 1.533, 7.502], [9.401, 3.692, 11.488], [9.85, 0.718, 11.268], [0.791, 9.173, 9.45], [4.771, 2.489, 9.024], [2.576, 7.149, 15.32], [5.45, 4.473, 10.658], [3.667, 1.329, 8.648], [3.232, 6.569, 9.734], [2.744, 3.464, 5.574], [8.448, 7.494, 6.8], [6.951, 6.01, 12.1], [3.244, 7.413, 13.909], [3.612, 7.319, 6.531], [4.46, 6.681, 11.906], [7.721, 10.218, 6.062], [0.664, 5.128, 5.882], [2.115, 6.365, 8.579], [6.062, 6.389, 8.269], [9.4, 2.11, 11.893], [2.249, 4.91, 6.123], [8.604, 1.15, 8.356], [9.87, 1.815, 5.898], [3.037, 3.638, 10.931], [9.176, 8.038, 10.662], [8.905, 4.364, 12.837], [9.361, 3.34, 5.561], [0.924, 1.578, 5.433], [7.606, 2.42, 8.171], [9.434, 7.773, 8.078], [8.337, 8.736, 5.76], [10.256, 7.903, 9.43], [4.711, 6.505, 7.409], [5.098, 2.021, 11.585], [7.852, 10.403, 7.675], [9.295, 10.089, 12.274], [9.651, 4.77, 6.304], [9.295, 4.494, 7.877], [0.691, 6.558, 9.349], [6.132, 10.405, 5.717], [3.072, 6.178, 5.474], [7.446, 5.733, 14.762], [4.128, 8.732, 5.944], [7.008, 7.414, 7.494], [8.808, 6.131, 5.97], [6.715, 4.896, 8.259], [2.352, 7.602, 7.54], [8.543, 7.713, 13.219], [8.712, 0.802, 5.319], [5.36, 10.213, 13.915], [2.51, 1.845, 7.63], [9.077, 0.684, 9.828], [2.603, 8.688, 11.248], [0.445, 4.034, 11.118], [8.372, 2.031, 22.456], [3.047, 7.415, 18.42], [8.29, 0.319, 18.223], [4.757, 5.274, 14.436], [10.107, 5.254, 15.025], [8.342, 3.782, 20.501], [6.809, 3.715, 16.104], [7.052, 1.885, 18.432], [0.688, 9.017, 22.529], [1.868, 9.354, 18.316], [6.479, 7.298, 16.794], [9.403, 5.476, 18.783], [4.496, 5.519, 20.986], [8.376, 9.023, 22.465], [8.339, 0.27, 20.509], [1.254, 4.04, 17.967], [5.616, 3.772, 20.689], [3.126, 2.023, 22.468], [8.345, 7.281, 20.5], [9.553, 2.054, 18.82], [0.372, 7.275, 20.7], [0.134, 5.473, 17.023], [2.681, 2.029, 16.842], [4.203, 4.222, 16.747], [3.128, 9.014, 22.456], [7.086, 7.272, 22.082], [7.189, 10.412, 16.568], [9.752, 5.527, 20.987], [9.316, 3.585, 16.762], [9.337, 7.347, 16.964], [7.081, 3.777, 22.082], [3.093, 7.252, 20.508], [5.852, 9.131, 17.146], [3.261, 0.486, 18.132], [9.752, 9.022, 20.999], [3.087, 0.276, 20.511], [3.088, 3.763, 20.502], [3.126, 5.51, 22.462], [9.753, 2.025, 20.994], [0.685, 2.025, 22.524], [0.683, 5.525, 22.52], [7.084, 0.274, 22.09], [5.694, 5.461, 16.203], [10.085, 0.282, 16.774], [0.364, 3.774, 20.703], [1.837, 0.27, 22.099], [5.937, 9.02, 22.513], [0.366, 0.272, 20.716], [7.993, 3.564, 18.373], [3.19, 3.701, 18.356], [5.931, 5.523, 22.511], [6.904, 9.33, 12.016], [8.373, 5.531, 22.453], [8.536, 4.018, 14.779], [0.252, 8.809, 17.032], [4.411, 9.051, 18.754], [6.852, 5.281, 18.206], [1.836, 7.266, 22.093], [7.917, 7.005, 18.37], [9.93, 9.425, 18.922], [4.496, 2.024, 20.992], [7.235, 8.978, 18.654], [5.934, 2.03, 22.515], [4.253, 2.043, 18.923], [7.432, 2.278, 14.187], [4.504, 9.018, 20.989], [0.521, 2.18, 17.11], [5.611, 0.273, 20.705], [1.218, 6.948, 17.901], [1.836, 3.77, 22.09], [5.618, 7.269, 20.691], [1.451, 8.303, 15.578], [1.434, 1.229, 18.69], [4.318, 10.364, 16.438], [1.92, 5.647, 15.563], [4.724, 0.501, 15.095], [5.938, 7.595, 13.85], [6.369, 1.171, 12.848], [3.226, 3.38, 15.063], [6.285, 2.572, 15.215], [1.021, 3.139, 15.37], [0.796, 10.387, 19.142], [4.528, 6.631, 13.661], [5.936, 9.004, 13.229], [1.903, 6.05, 11.814], [3.77, 7.25, 16.515], [4.878, 2.042, 14.832], [3.916, 5.602, 18.877], [1.008, 4.58, 14.634]]}, "run_times": ["melt and quench of 2 cells with the learned potential PET-MAD, 64 runs (161 atoms): 4,097 to 6,039 s each on 4 vCPUs (AMD EPYC).", "r²SCAN relaxation, 128 runs (161 atoms): 120 to 942 s each on 16 vCPUs (AMD EPYC, Intel Xeon).", "HSE06 single point, 4 runs (161 atoms): 430 to 622 s each on 16 vCPUs (AMD EPYC)."]}